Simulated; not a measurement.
{"formula": "La2RhCuZn4", "space_group": "Amm2", "property": "orbital make-up of the electronic states", "method": {"name": "r²SCAN, with Löwdin's projections of the states", "program": "our DFT code", "known_error": "In our tests on 61 crystals, our DFT code and VASP agreed within 0.05 eV on a centre and 1 point on a share nine times in ten, but another choice of orbitals often changes a share by 10 to 60% of itself, and typically moves a centre by 0.1 eV, or by 0.3 for an early metal's d and 0.7 for a metal's p."}, "notes": ["Our DFT code projects the states on free atoms' orbitals, made orthogonal by Löwdin's method, and our own script averages over energy, so counts and shares are approximate.", "A shell's centre is the mean energy of the middle 80% of its filled states, over all its element's atoms, and its marks are the means around their 10% and 90% points. Its count includes its share of the bonds, so a formally empty shell has one too.", "In our tests against measurement (in arXiv:1505.05245 and arXiv:2007.11150), r²SCAN put the d states of Zn and Cd 1.6 to 3.2 eV too high.", "Energies are from the Fermi level, and states are counted down to −12 eV, or −17 for La 5d and Zn 3d. A shell may have gaps between its marks, so its centre is a mean and needn't be a level. Weight in a distant band can pull a mark far out, and the centre too.", "Densities of states are of both spins, and are converged to about 5%, except beside narrow peaks and in dips. Those at the Fermi level are averaged over about 0.1 eV, so beside a steep edge they take in its tail.", "The d shell of La is wide enough to take in part of the neighbours' states, so its weight in the filled states and at the Fermi level can be too high.", "The f shell of La is empty in the free atom, so its count is mixed in from other states, and its weight in the filled states and at the Fermi level depends much on the projection."], "caution": "Some of these results are doubtful; see the notes after them.", "structure": {"cell": {"a": 7.386, "b": 4.233, "c": 9.88}, "sites": [["La", "2a", 0, 0, 0], ["La", "2b", 0.5, 0, 0.1224], ["Rh", "2a", 0, 0, 0.2666], ["Cu", "2b", 0.5, 0, 0.8387], ["Zn", "4c", 0.1989, 0, 0.7153], ["Zn", "4c", 0.3096, 0, 0.4043]], "relaxed_in": "r²SCAN", "starting_structure": "a calculated one from the Open Quantum Materials Database"}, "values": {"filled_shells": {"La 5d": {"electrons_per_atom": 2.7, "centre_eV": -2.39, "lower_mark_eV": -5.7, "upper_mark_eV": -0.4}, "La 4f": {"electrons_per_atom": 0.2, "centre_eV": -1.62, "lower_mark_eV": -4.4, "upper_mark_eV": -0.2}, "Rh 4d": {"electrons_per_atom": 8.6, "centre_eV": -2.42, "lower_mark_eV": -4.0, "upper_mark_eV": -1.2}, "Cu 3d": {"electrons_per_atom": 9.7, "centre_eV": -3.48, "lower_mark_eV": -4.1, "upper_mark_eV": -2.8}, "Zn 3d": {"electrons_per_atom": 10.0, "centre_eV": -7.27, "lower_mark_eV": -7.5, "upper_mark_eV": -7.0}}, "states_at_the_fermi_level_per_eV_per_atom": 0.44, "mean_states_per_eV_per_atom_in_ranges_from_the_fermi_level": {"−1.5 to 0 eV": 0.52, "−0.3 to 0 eV": 0.5, "0 to 0.3 eV": 0.43, "0 to 1.5 eV": 0.5}, "shares_at_the_fermi_level_percent": {"La 5d": 41, "Rh 4d": 9, "La 4f": 6, "Cu 3d": 2, "Zn 3d": 1, "the rest": 41}, "states_at_the_fermi_level_per_eV_per_atom_of_its_element": {"La 5d": 0.72, "La 4f": 0.1, "Rh 4d": 0.32, "Cu 3d": 0.055, "Zn 3d": 0.009}}, "ground_state": {"method": "r²SCAN", "program": "our DFT code", "energy_above_hull_meV_per_atom": 16, "magnetic_order": "none"}, "notes_on_the_results": {"notes": ["Within 1.5 eV of the Fermi level the density of states, per eV and atom and averaged over about 0.1 eV, is highest (0.73) at +1.25 eV. Within 1.5 eV of the Fermi level it is lowest (0.41) at +0.95 eV.", "The rest of the states lies in shells that aren't named, such as most elements' outer s, or in no orbital, as between the atoms. At the Fermi level it is so large that the named shells are a poor description. Most metals' empty p shells aren't projected on, so their neighbours' counts and shares take in part of that weight."]}, "run_times": {"this_property": ["Our DFT code, r²SCAN single point with density of states (8 atoms, 405 k-points, 2,601-point k-mesh for the density of states): 57 s on 16 vCPUs (AMD EPYC)."]}}